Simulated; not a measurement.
{"formula": "Sc5Si2Bi", "space_group": "I4/mcm", "property": "electric field gradients and quadrupole couplings", "method": {"name": "r²SCAN", "program": "dft", "known_error": "In our tests on 74 crystals, none a known magnet or with a U, 83 quadrupole couplings lay typically 10% from the measured ones, but small ones can be far off, and in four salts with nearly degenerate d orbitals Fe's Mössbauer splittings were mostly 1.6 to 3 times too large."}, "notes": ["The gradients are for atoms at rest. Vzz is the tensor's principal value of largest size. A coupling is the size of eQVzz/h, for the isotope's tabulated quadrupole moment Q (Stone, IAEA, INDC(NDS)-0833, 2021, and for Bi arXiv:2503.19488). A site's number counts its element's sites in the structure's order. The gradients are calculated with harder PAW data than usual, which can change the gradients at elements other than Bi by about a tenth.", "Spin–orbit coupling is left out, which can move the gradients at and beside Bi. In our tests it moved some heavy elements' by next to nothing, and Bi's in Bi₂Se₃ by over half.", "The gradients are those of the magnetic state, whose order, uneven filling of the orbitals or slight distortion can give a site a gradient or an asymmetry that the structure's symmetry forbids. Where it makes a site's atoms differ, the largest is given. An NQR line leaves out the hyperfine field of that order, which would split it.", "The remaining notes are on the crystal's structure and ground state.", "r²SCAN can give a metal moments that are too large, or that the real one lacks, and can choose the wrong order."], "caution": "Some of these results are doubtful; see the notes after them.", "structure": {"cell": {"a": 7.235, "c": 12.996}, "sites": [["Sc", "4c", 0, 0, 0], ["Sc", "16l", 0.1611, 0.6611, 0.1387], ["Si", "8h", 0.3634, 0.8634, 0], ["Bi", "4a", 0, 0, 0.25]], "relaxed_in": "r²SCAN", "starting_structure": "a calculated one from the Alexandria database"}, "values": {"sites": {"Sc1": {"Vzz_1e21_V_per_m2": 6.16, "asymmetry": 0.0, "isotope": "45Sc", "quadrupole_coupling_size_MHz": 32.7, "highest_NQR_line_MHz": 7.02}, "Sc2": {"Vzz_1e21_V_per_m2": 1.59, "asymmetry": 0.46, "isotope": "45Sc", "quadrupole_coupling_size_MHz": 8.45, "highest_NQR_line_MHz": 1.77}, "Si": {"Vzz_1e21_V_per_m2": 2.54, "asymmetry": 0.19}, "Bi": {"Vzz_1e21_V_per_m2": 10.1, "asymmetry": 0.0, "Vzz_axis": "along c (towards a neighbouring Sc)", "isotope": "209Bi", "quadrupole_coupling_size_MHz": 103, "highest_NQR_line_MHz": 17.2}}}, "ground_state": {"method": "r²SCAN", "program": "dft", "energy_above_hull_meV_per_atom": 24, "magnetic_order": "ferromagnetic"}, "notes_on_the_results": {"notes": ["By Löwdin's projections, Bi's p orbital along the axis of Vzz holds 1.33 electrons, and the two across it 1.36 each on average. These counts move charge from anions to cations, so they compare only between sites with like neighbours, and to about 0.03 electron. In our tests an imbalance of under 0.2 electron followed the gradient poorly.", "At Sc1, Sc2 and Si, a coarser mesh of k-points may change the gradient by up to a quarter, or by 0.04 × 10²¹ V/m² where it is small."]}, "run_times": {"this_property": ["r²SCAN single point with electric field gradients, 2 runs (16 atoms, spin-polarised, 800 eV cutoff): 47 s (245 k-points) and 96 s (600 k-points) on 16 vCPUs (AMD EPYC).", "r²SCAN single point (16 atoms, 256 k-points, spin-polarised): 42 s on 16 vCPUs (AMD EPYC).", "Together these used 49 vCPU-minutes."]}}